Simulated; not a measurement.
{"material": "amorphous Hf₆₇Sc₃₃ oxide", "family": "amorphous high-κ oxides", "design": {"base": "Hf", "second": "Sc", "second_percent": 33, "third": null, "third_percent": 0, "fourth": null, "fourth_percent": 0, "nitrogen": 0}, "nominal_atomic_percent": {"Hf": 23.63, "O": 64.73, "Sc": 11.64}, "method": "One cell of this glass, which learned potentials quenched from the melt and DFT then relaxed. One cell's values scatter about the glass's. Springs kept the hot anions from pairing. So fast a quench leaves more disorder than a real glass has, and the composition may really crystallise or unmix. VASP then calculated the cells in r²SCAN+rVV10 at one k-point, without spin. A cell counts as relaxed if no force is over 0.15 eV/Å. A learned potential proposes how the ions follow a strain or a field, and directions in which it slides are pinned. That can leave one cell's modulus a fifth too high. The moduli are Voigt's averages, an upper bound. Neighbours are counted within 1.32 times the cation's usual distance to its three nearest anions, and their means are over the cations. The mean bond length averages each kind of bond's median. The formation energy is from the elements' crystals and molecules, whose runs had their own cutoff and k-meshes, with no correction. The electrons' responses are plain r²SCAN's. The spectrum is of independent electrons on a finer mesh, with the empty bands raised by HSE06's shift. Tauc's line is fitted where α is 30,000 to 200,000 per cm, and no gap is given where it ends well below the cells' lowest transitions. The index is at 633 nm, from ε∞ in a finite field, with that spectrum's dispersion.", "check_against_measurements": {"summary": "Against measurements on dense films and bulk glasses of oxides and oxynitrides, this method's mean error, and its root-mean-square error in a change, were: density 1% low and 5% (45 cases); Young's modulus 18% low and 21% (29 cases); index 1% high and 3% (34 cases); dielectric constant κ 3% low and 37% (76 cases); Tauc gap 13% low and 23% (31 cases, and 1 with no value). Over amorphous materials of all sorts, they were 1% high and 2% for 50 bond lengths, and 1% high and 13% for 53 coordination numbers. No formation energy or thermal conductivity was compared.", "properties": {"density": {"bar": "met", "least_change_taken_as_resolved": "12%"}, "Young's modulus": {"bar": "missed, with an error in a change of 21% (23% among films), against a bar of 11% and 64% for predicting no change", "least_change_taken_as_resolved": "26%"}, "refractive index": {"bar": "missed, with an error in a change of 4.1% among films, against a bar of 3.5% and 19% for predicting no change", "least_change_taken_as_resolved": "7%"}, "dielectric constant κ": {"bar": "missed, with an error in a change of 37% (45% among films), against a bar of 15% and 90% for predicting no change", "least_change_taken_as_resolved": "57%"}, "Tauc gap": {"bar": "missed, with an error in a change of 23%, against a bar of 9% and 39% for predicting no change", "least_change_taken_as_resolved": "26%"}, "mean bond length": {"bar": "missed, with an error in a change of 2.7% among films, against a bar of 2% and 22% for predicting no change", "least_change_taken_as_resolved": "4%"}, "mean coordination number": {"bar": "missed, with an error in a change of 13% (15% among films), against a bar of 10% and 69% for predicting no change", "least_change_taken_as_resolved": "17%"}}}, "atoms_in_the_cell": {"Hf": 24, "O": 66, "Sc": 12}, "density_g_per_cm3": 8.034, "youngs_modulus_gpa": 132.951, "mean_coordination": 6.361, "mean_bond_length_angstrom": 2.11, "formation_energy_ev_per_atom": -3.767, "static_dielectric_constant": 20.301, "refractive_index": 2.119, "tauc_gap_ev": 5.451, "bulk_modulus_gpa": 136.767, "shear_modulus_gpa": 49.683, "electronic_dielectric_constant": 4.357, "hse06_gap_between_levels_at_gamma_ev": 5.416, "failures": [], "structure_from_the_learned_potential": {"cubic_cell_side_angstrom": 10.683, "positions_angstrom": {"Hf": [[4.601, 5.999, 9.0], [2.773, 8.542, 10.085], [3.518, 0.781, 1.449], [7.618, 0.41, 3.299], [1.329, 6.316, 8.201], [0.376, 10.282, 4.447], [2.236, 2.634, 9.204], [10.013, 4.509, 10.056], [1.972, 2.391, 5.384], [4.226, 8.132, 3.315], [6.27, 8.823, 5.837], [7.927, 3.093, 1.721], [6.836, 1.36, 6.448], [1.013, 8.268, 2.192], [10.308, 0.579, 0.894], [1.439, 10.26, 7.597], [7.518, 5.94, 7.719], [2.635, 5.438, 1.194], [9.565, 2.574, 7.732], [1.715, 5.591, 4.704], [4.858, 3.274, 3.481], [6.633, 6.015, 0.928], [9.572, 7.726, 5.98], [5.969, 9.0, 0.538]], "O": [[5.711, 2.044, 7.954], [8.797, 4.27, 3.462], [6.893, 2.842, 10.635], [0.183, 2.534, 6.251], [2.614, 3.494, 0.456], [0.731, 1.49, 3.919], [7.116, 9.477, 2.247], [6.343, 10.555, 10.024], [10.003, 2.492, 2.014], [7.554, 7.824, 0.096], [8.316, 1.055, 7.916], [3.228, 6.812, 4.469], [9.352, 10.201, 10.176], [0.826, 1.133, 8.651], [3.265, 4.485, 2.842], [4.647, 5.292, 0.374], [8.204, 1.041, 1.339], [3.252, 6.394, 7.439], [1.139, 6.24, 2.825], [0.938, 4.185, 8.702], [6.32, 4.469, 2.275], [8.739, 7.644, 7.88], [9.952, 7.527, 1.344], [0.8, 3.893, 4.1], [5.826, 7.24, 4.428], [4.87, 2.2, 1.678], [9.638, 2.448, 9.936], [4.343, 9.067, 5.232], [5.452, 7.441, 1.819], [10.398, 8.06, 4.045], [6.075, 10.26, 7.244], [1.988, 9.448, 3.488], [3.163, 1.898, 3.558], [2.881, 7.58, 1.581], [10.122, 10.024, 2.469], [9.107, 0.663, 4.56], [1.553, 1.205, 1.164], [4.451, 10.184, 2.815], [8.286, 6.071, 5.789], [2.095, 0.259, 5.741], [7.944, 6.55, 2.638], [3.795, 1.52, 10.049], [8.841, 4.416, 8.275], [6.329, 0.082, 4.808], [10.641, 9.517, 6.334], [4.785, 7.869, 9.819], [5.502, 4.633, 4.828], [6.945, 2.272, 3.358], [8.257, 2.817, 6.083], [8.114, 8.724, 4.949], [4.955, 2.099, 5.372], [10.397, 6.399, 9.514], [2.928, 4.232, 5.661], [3.859, 3.986, 8.899], [0.574, 4.692, 1.02], [8.564, 4.894, 0.762], [1.185, 9.316, 0.44], [5.967, 7.356, 7.165], [4.017, 9.862, 0.368], [0.559, 6.355, 6.241], [5.651, 4.993, 7.352], [1.198, 8.356, 8.507], [6.625, 5.75, 9.562], [2.534, 6.422, 9.92], [2.85, 2.163, 7.311], [3.185, 9.868, 8.476]], "Sc": [[4.119, 0.256, 4.666], [9.687, 2.693, 4.481], [4.87, 0.263, 8.746], [4.499, 3.377, 6.983], [1.305, 2.921, 2.274], [7.848, 1.122, 9.915], [9.39, 8.175, 9.964], [9.868, 5.609, 2.293], [8.672, 8.338, 2.807], [7.207, 5.452, 4.147], [4.672, 6.221, 5.86], [4.911, 3.231, 10.61]]}}, "structure_relaxed_by_dft": {"cubic_cell_side_angstrom": 10.671, "positions_angstrom": {"Hf": [[4.607, 6.001, 8.984], [2.761, 8.535, 10.071], [3.514, 0.793, 1.451], [7.604, 0.405, 3.298], [1.328, 6.299, 8.185], [0.383, 10.27, 4.437], [2.24, 2.637, 9.188], [10.003, 4.505, 10.058], [1.976, 2.389, 5.377], [4.212, 8.131, 3.301], [6.265, 8.804, 5.838], [7.923, 3.089, 1.731], [6.848, 1.354, 6.454], [1.003, 8.266, 2.183], [10.293, 0.578, 0.879], [1.416, 10.245, 7.581], [7.522, 5.913, 7.709], [2.637, 5.436, 1.183], [9.585, 2.559, 7.744], [1.723, 5.578, 4.684], [4.853, 3.274, 3.477], [6.627, 6.005, 0.926], [9.565, 7.712, 5.97], [5.949, 8.99, 0.53]], "O": [[5.713, 2.044, 7.962], [8.789, 4.271, 3.463], [6.897, 2.858, 10.632], [0.192, 2.549, 6.24], [2.615, 3.492, 0.443], [0.739, 1.487, 3.916], [7.107, 9.469, 2.231], [6.308, 10.572, 10.037], [9.984, 2.492, 2.034], [7.532, 7.808, 0.092], [8.316, 1.048, 7.918], [3.223, 6.813, 4.457], [9.315, 10.181, 10.171], [0.79, 1.153, 8.612], [3.247, 4.485, 2.843], [4.647, 5.28, 0.374], [8.198, 1.042, 1.343], [3.244, 6.383, 7.421], [1.135, 6.244, 2.821], [0.927, 4.171, 8.685], [6.314, 4.469, 2.295], [8.727, 7.626, 7.867], [9.935, 7.514, 1.342], [0.805, 3.884, 4.088], [5.816, 7.241, 4.426], [4.869, 2.216, 1.666], [9.636, 2.435, 9.962], [4.337, 9.06, 5.231], [5.439, 7.435, 1.811], [10.39, 8.047, 4.037], [6.072, 10.246, 7.252], [2.003, 9.439, 3.47], [3.166, 1.89, 3.542], [2.873, 7.574, 1.567], [10.124, 10.006, 2.466], [9.107, 0.659, 4.546], [1.548, 1.201, 1.159], [4.47, 10.183, 2.815], [8.275, 6.055, 5.78], [2.088, 0.256, 5.737], [7.932, 6.547, 2.634], [3.789, 1.517, 10.042], [8.833, 4.398, 8.286], [6.331, 0.071, 4.823], [10.618, 9.501, 6.322], [4.773, 7.873, 9.797], [5.49, 4.627, 4.83], [6.928, 2.264, 3.365], [8.259, 2.806, 6.086], [8.103, 8.706, 4.932], [4.955, 2.092, 5.364], [10.384, 6.388, 9.507], [2.937, 4.226, 5.652], [3.849, 3.984, 8.875], [0.58, 4.679, 1.026], [8.555, 4.894, 0.77], [1.157, 9.309, 0.418], [5.952, 7.34, 7.172], [3.992, 9.846, 0.382], [0.564, 6.346, 6.223], [5.657, 4.987, 7.339], [1.199, 8.334, 8.481], [6.62, 5.739, 9.551], [2.533, 6.41, 9.901], [2.861, 2.151, 7.3], [3.154, 9.882, 8.482]], "Sc": [[4.128, 0.258, 4.668], [9.679, 2.693, 4.483], [4.856, 0.267, 8.727], [4.506, 3.374, 6.969], [1.3, 2.921, 2.265], [7.828, 1.121, 9.91], [9.374, 8.156, 9.964], [9.856, 5.609, 2.297], [8.654, 8.332, 2.807], [7.192, 5.445, 4.14], [4.66, 6.219, 5.851], [4.918, 3.219, 10.569]]}}, "run_times": ["melt and quench on the learned potential PET-MAD-S 1.6 (with VASP's single points, to correct its pressure), 6 runs (102 atoms): 8,802 to 13,677 s each on 4 vCPUs (AMD EPYC).", "r²SCAN+rVV10 relaxation in VASP, 6 runs (102 atoms): 523 to 1,568 s each on 16 vCPUs (AMD EPYC).", "r²SCAN response to a field in VASP, 4 runs (102 atoms): 1,447 to 3,834 s each on 16 vCPUs (AMD EPYC, Intel Xeon).", "r²SCAN+rVV10 force constants in VASP, 4 runs (102 atoms): 661 to 1,668 s each on 16 vCPUs (AMD EPYC, Intel Xeon).", "r²SCAN+rVV10 elastic constants in VASP, 6 runs (102 atoms): 1,134 to 1,996 s each on 16 vCPUs (AMD EPYC, Intel Xeon).", "HSE06 levels in VASP, 4 runs (102 atoms): 347 to 518 s each on 16 vCPUs (AMD EPYC).", "r²SCAN optical spectrum in VASP, 4 runs (102 atoms): 927 to 1,061 s each on 16 vCPUs (AMD EPYC)."]}